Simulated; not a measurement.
{"formula": "SrCuAgAs2", "space_group": "P4/nmm", "property": "relaxed structure and formation energy", "method": {"name": "r²SCAN", "program": "dft", "known_error": "On compounds other than oxides and halides in our tests, it missed measured formation enthalpies by 0.06 eV per atom and volumes by 1.6% on average. Its competing phases and elements may have used any of our builds. Put on one zero, their energies agreed within 0.13 meV per atom in nine of ten, but about one magnetic run in fifty ended in another state."}, "notes": ["A learned potential took the relaxation's first steps, and DFT finished it. No distortion of lower symmetry was looked for, except any that an order of spins or orbitals brings, so the crystal may be unstable against one.", "The hull is built from a list of measured and predicted phases of these elements, in the same method. Most of those were relaxed by a learned potential and then loosely by DFT, which in a few left the potential's cell as it was.", "In our tests the cohesive energies of 22 transition metals missed by 0.4 eV per atom on average, and a compound carries its elements' errors in proportion.", "The states at the Fermi level are averaged over about 0.1 eV.", "A label such as As1 counts that element's sites, in the structure's order.", "The formation energy is relative to fcc Sr (ferromagnetic in r²SCAN, unlike the real metal; the moments lower that metal by about 8 meV per Sr atom), fcc Cu, fcc Ag and black As (not its usual form).", "Our list of phases has no other structure of this formula, so none was compared."], "caution": "Some of these results are doubtful; see the notes after them.", "structure": {"origin_choice": 2, "cell": {"a": 4.328, "c": 10.95}, "sites": [["Sr", "2c", 0.25, 0.25, 0.2307], ["Cu", "2a", 0.75, 0.25, 0], ["Ag", "2c", 0.25, 0.25, 0.6465], ["As", "2b", 0.75, 0.25, 0.5], ["As", "2c", 0.25, 0.25, 0.8815]], "relaxed_in": "r²SCAN", "before_relaxation": {"source": "a calculated one from the Open Quantum Materials Database", "space_group": "P4/nmm", "origin_choice": 2, "cell": {"a": 4.372, "c": 11.022}, "sites": [["Sr", "2c", 0.25, 0.25, 0.2306], ["Cu", "2a", 0.75, 0.25, 0], ["Ag", "2c", 0.25, 0.25, 0.6463], ["As", "2b", 0.75, 0.25, 0.5], ["As", "2c", 0.25, 0.25, 0.8819]]}}, "values": {"formation_energy_eV_per_atom": -0.511, "energy_above_hull_meV_per_atom": 78, "cohesive_energy_eV_per_atom": 3.37, "band_gap_eV": 0.0, "states_at_fermi_level_per_eV_per_atom": 0.27, "unenhanced_sommerfeld_coefficient_mJ_per_K2_per_mol_of_atoms": 0.63, "density_g_per_cm3": 6.62, "volume_Å3_per_atom": 20.52, "magnetic_order": "none", "dimensions_of_bonding": 3, "is_polar": false, "nearest_neighbours_Å": {"Cu–As": 2.52, "Ag–As": 2.57, "Sr–As": 3.3}, "neighbours": {"Sr": "8 As (4 at 3.30 and 4 at 3.66 Å), 4 Cu at 3.33 Å and 4 Ag at 3.34 Å [1 more As at 3.82 Å]", "Cu": "4 As at 2.52 Å and 4 Cu at 3.06 Å [CuAs₄ tetrahedron, angles 105 to 118°]", "Ag": "5 As (1 at 2.57 and 4 at 2.69 Å) and 4 Sr at 3.34 Å", "As1": "4 Ag at 2.69 Å, 4 As at 3.06 Å and 4 Sr at 3.66 Å", "As2": "4 Cu at 2.52 Å, 1 Ag at 2.57 Å and 4 Sr at 3.30 Å"}, "lowest_mixture_of_other_formulas": [{"formula": "SrCu2As2", "space_group": "P4/nmm", "share_of_atoms": 0.5, "formation_energy_eV_per_atom": -0.609, "structure_is_by_analogy": true}, {"formula": "SrAs3", "space_group": "C2/m", "share_of_atoms": 0.2, "formation_energy_eV_per_atom": -0.731, "structure_is_from": "the Materials Project"}, {"formula": "SrAgAs", "space_group": "P6_3/mmc", "share_of_atoms": 0.15, "formation_energy_eV_per_atom": -0.923, "structure_is_from": "the Materials Project"}, {"formula": "Ag", "share_of_atoms": 0.15}], "energy_above_that_mixture_meV_per_atom": 78}, "notes_on_the_results": {"notes": ["In a separate calculation of its elastic constants at 0 K, a strain lowered the structure's energy, so it came out mechanically unstable. These values are for it undistorted.", "Through its 8 As, Sr shares faces with 4 Sr and 5 Ag, edges with 4 Sr and 4 Cu, and corners with 4 Sr, 8 Cu and 4 Ag. Through its 4 As, Cu shares edges with 4 Sr and 4 Cu, and corners with 8 Sr, 4 Cu (Cu–As–Cu 118°) and 4 Ag. Through its 5 As, Ag shares faces with 5 Sr, edges with 4 Ag, and corners with 4 Sr, 4 Cu and 4 Ag (Ag–As–Ag 107°).", "No lower state came from starting with parallel spins.", "Its electrons could fill whole bands, but these overlap the next by at least 1.31 eV."]}, "run_times": {"relaxation_and_ground_state": ["The learned potential PET-MAD, first guess at the structure, which DFT may not use (10 atoms): 10 s on 4 vCPUs (AMD EPYC).", "r²SCAN single point, 5 runs (10 atoms): from 11 s (192 k-points, light settings) to 18 s (432 k-points) on 4 vCPUs (AMD EPYC), summing to 77 s.", "r²SCAN relaxation, 2 runs (10 atoms, 5 steps): 8 s (196 k-points) and 16 s (432 k-points) on 16 vCPUs (AMD EPYC).", "r²SCAN single point with band energies (10 atoms, 256 k-points, bands at 121 k-points): 9 s on 16 vCPUs (AMD EPYC).", "Together these used 15 vCPU-minutes."]}}